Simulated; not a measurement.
{"material": "amorphous BeO on monolayer MoS₂", "family": "amorphous insulators on monolayer channels", "design": {"channel": "MoS2", "host": "Be", "guest": null, "share": 0.3, "nitrogen": 0}, "what": "one periodic stack of amorphous BeO and monolayer MoS₂, with two interfaces", "formula": "Be84Mo12H8O88S24", "method": "A stack is periodic, with one perfect trigonal prismatic sheet of 12 formula units between the two faces of a film of the insulator. The film was melted and quenched alone by the learned potential PET-MAD, with every mass set to 25 u, and four hydrogens on each face, which extra anions balance (two H₂O in an oxide). Restraints kept it within 21 Å, the anions apart, and each hydrogen on an anion near its face. That potential, with D3's dispersion, laid the sheet on the film and set the stack's height. Then r²SCAN+rVV10 relaxed its atoms for up to about eight steps at Γ, and r²SCAN at one other k-point lined up the sheet and the film's middle by the potentials at their atoms. The insulator's edges are medians over 6 cells of the glass alone, which PET-MAD quenched and r²SCAN relaxed. They are from PBE0 with 1/ε∞ of exact exchange, in one snapshot of PET-MAD's zero-point and 300 K vibrations. The sheet is cut from the 2H crystal, as r²SCAN+rVV10 relaxes that. Its edges are the free sheet's in HSE06, each moved as spin–orbit coupling moves r²SCAN's. The code is our DFT code, but for the crystal, the spin–orbit shifts and the glass's ε∞, which are VASP's.", "check_against_measurements": {"summary": "This method failed its check, against 20 barriers for holes by photoemission on MoS₂ and WS₂ of one or more layers. A change of insulator was 1.31 eV off (root mean square), where 0.5 was allowed and predicting no change gives 1.28. The values were 1.0 eV off, and the worst, one each of TiO₂ and ZnO, 2.5 eV. Three changes of channel on silica were 0.95 eV off, against 0.57. Six conduction edges by internal photoemission were from 0.4 eV too low to 1.4 eV too high. These figures are from before hydrogen was tethered to the anions in the melt. The channel's gap, which the barrier for electrons subtracts, is unchecked, as are the density, the permittivity and the bonds.", "properties": {}}, "caveats": ["The barriers rest on the dipoles of the film's faces, which the potential and the assumed amount of hydrogen set, and the standard errors leave that out. The potential feels no long-range field, and nothing keeps a film unpolarised. So a stack's barriers are for the film's middle, between faces whose own can differ by 2 eV. An insulator that is grown on a sheet may meet it quite differently, and its screening of the sheet's gap isn't included.", "A stack has a gap if r²SCAN gives it over 0.3 eV at its one k-point. The others are averaged in, and the mean is unsound if they are the majority.", "By our own rule, a cell is partly crystallised if its cations' strongest Bragg peak is over half a perfect crystal's. Glassy ones have 0.15 to 0.4 of it, and some lie between.", "The hybrid's gaps of these glasses can miss those of real films by about 2 eV either way. Silica's is 9.9 eV against a measured 8.9 (Afanas'ev and Stesmans, 2000).", "The quick quench leaves defects in some films, such as molecules of water, or silicon with under four anions."], "this_stack": {"electron_barrier_ev": 3.437, "hole_barrier_ev": 2.81, "r2scan_gap_at_one_k_point_ev": 2.084}, "mean_of_all_stacks": {"electron_barrier_ev": 4.102, "hole_barrier_ev": 2.145, "percent_with_a_gap": 100.0}, "partly_crystallised": false, "strongest_bragg_peak_of_the_cations": 0.227, "closest_pair_across_without_hydrogen": {"atoms": "S–Be", "angstrom": 2.84}, "hydrogens_on_no_anion": 0, "oxygens_with_two_or_more_hydrogens": 1, "quench_ps": 15.6, "structure_from_learned_potential": {"lattice_angstrom": [[11.0, 0.0, 0.0], [-5.5, 9.526, 0.0], [0.0, 0.0, 22.981]], "sites_fractional": [["Mo", 0.1854, 0.6672, 0.0503], ["S", 0.8504, 0.3321, 0.9827], ["S", 0.8515, 0.3354, 0.1184], ["Mo", 0.353, 0.0016, 0.0503], ["S", 0.0191, 0.6663, 0.9817], ["S", 0.0183, 0.6683, 0.1163], ["Mo", 0.1863, 0.1681, 0.05], ["S", 0.8515, 0.8347, 0.9811], ["S", 0.8516, 0.8326, 0.1161], ["Mo", 0.3511, 0.5002, 0.05], ["S", 0.0173, 0.1672, 0.9831], ["S", 0.0179, 0.1667, 0.1177], ["Mo", 0.5175, 0.8337, 0.0506], ["S", 0.1843, 0.5004, 0.9827], ["S", 0.1857, 0.5016, 0.1181], ["Mo", 0.5192, 0.3338, 0.0501], ["S", 0.1873, 0.0025, 0.9818], ["S", 0.1861, 0.0013, 0.1167], ["Mo", 0.685, 0.666, 0.0486], ["S", 0.3531, 0.3347, 0.9827], ["S", 0.3528, 0.335, 0.1178], ["Mo", 0.8506, 0.9996, 0.0499], ["S", 0.5165, 0.6669, 0.982], ["S", 0.5191, 0.6662, 0.1168], ["Mo", 0.685, 0.1671, 0.0511], ["S", 0.3501, 0.8343, 0.9835], ["S", 0.3516, 0.8345, 0.1183], ["Mo", 0.8514, 0.4995, 0.0494], ["S", 0.5198, 0.1674, 0.9828], ["S", 0.5185, 0.1682, 0.1185], ["Mo", 0.019, 0.8345, 0.0487], ["S", 0.6849, 0.4987, 0.9813], ["S", 0.6864, 0.5009, 0.1165], ["Mo", 0.0177, 0.3347, 0.0505], ["S", 0.6838, 0.0006, 0.9835], ["S", 0.6853, 0.9997, 0.1184], ["O", 0.4463, 0.1319, 0.3846], ["Be", 0.4535, 0.7529, 0.3094], ["O", 0.6054, 0.5484, 0.2371], ["Be", 0.4366, 0.8018, 0.4645], ["Be", 0.3707, 0.4492, 0.6024], ["O", 0.9236, 0.4751, 0.3169], ["O", 0.9475, 0.181, 0.7877], ["O", 0.4633, 0.8278, 0.8629], ["O", 0.4203, 0.2856, 0.4741], ["O", 0.7445, 0.0639, 0.8493], ["Be", 0.3745, 0.7758, 0.727], ["O", 0.9315, 0.0458, 0.5972], ["Be", 0.6208, 0.0506, 0.3137], ["O", 0.75, 0.2755, 0.7876], ["Be", 0.4389, 0.0313, 0.5344], ["O", 0.508, 0.5179, 0.4143], ["Be", 0.5145, 0.3813, 0.7288], ["O", 0.2989, 0.9706, 0.6633], ["O", 0.7893, 0.8167, 0.2532], ["O", 0.8484, 0.9094, 0.7923], ["O", 0.1736, 0.7522, 0.2495], ["O", 0.7558, 0.7018, 0.4261], ["Be", 0.0864, 0.1553, 0.5752], ["Be", 0.6749, 0.8566, 0.2614], ["O", 0.6784, 0.8331, 0.5961], ["Be", 0.7814, 0.4212, 0.7713], ["Be", 0.0834, 0.8191, 0.3563], ["Be", 0.0034, 0.5117, 0.3757], ["O", 0.6726, 0.4372, 0.5714], ["O", 0.391, 0.6707, 0.7649], ["Be", 0.482, 0.5786, 0.3584], ["Be", 0.0901, 0.1768, 0.3322], ["Be", 0.3894, 0.3973, 0.4516], ["Be", 0.1165, 0.3704, 0.633], ["O", 0.7263, 0.0053, 0.2879], ["Be", 0.419, 0.1227, 0.7032], ["O", 0.8474, 0.6731, 0.5341], ["O", 0.5548, 0.7366, 0.3531], ["O", 0.227, 0.9349, 0.3355], ["Be", 0.9591, 0.4946, 0.5459], ["Be", 0.793, 0.7536, 0.4935], ["Be", 0.6092, 0.1517, 0.7763], ["O", 0.0715, 0.2926, 0.5608], ["Be", 0.3344, 0.219, 0.5306], ["Be", 0.1752, 0.0033, 0.5074], ["O", 0.4027, 0.4824, 0.3063], ["Be", 0.9578, 0.7704, 0.6576], ["O", 0.9974, 0.2545, 0.6728], ["O", 0.9771, 0.3635, 0.8551], ["Be", 0.966, 0.6642, 0.7543], ["O", 0.0582, 0.7128, 0.6943], ["Be", 0.7403, 0.7532, 0.7826], ["O", 0.0974, 0.8479, 0.4878], ["Be", 0.0002, 0.7853, 0.5426], ["O", 0.5132, 0.7389, 0.2489], ["O", 0.6756, 0.4502, 0.7358], ["O", 0.9914, 0.5634, 0.4862], ["Be", 0.3047, 0.2561, 0.6439], ["O", 0.948, 0.5579, 0.6027], ["Be", 0.5385, 0.2144, 0.3298], ["O", 0.4458, 0.2704, 0.6761], ["Be", 0.4851, 0.0231, 0.4093], ["O", 0.5144, 0.061, 0.8268], ["Be", 0.2271, 0.5165, 0.4446], ["O", 0.053, 0.8932, 0.2319], ["O", 0.5479, 0.1, 0.7149], ["Be", 0.2038, 0.085, 0.7554], ["Be", 0.8453, 0.5502, 0.3011], ["O", 0.431, 0.4495, 0.749], ["O", 0.862, 0.9156, 0.4977], ["O", 0.0532, 0.8653, 0.6014], ["Be", 0.8549, 0.0606, 0.3313], ["O", 0.3966, 0.327, 0.5826], ["Be", 0.0706, 0.7075, 0.4576], ["Be", 0.2986, 0.8583, 0.2996], ["O", 0.6988, 0.4429, 0.4576], ["Be", 0.6267, 0.8718, 0.3951], ["O", 0.1783, 0.2863, 0.8619], ["O", 0.4907, 0.9626, 0.5834], ["Be", 0.1909, 0.8648, 0.72], ["Be", 0.0326, 0.7433, 0.2332], ["O", 0.2938, 0.6778, 0.4498], ["O", 0.5879, 0.1883, 0.5089], ["O", 0.4601, 0.9767, 0.2784], ["Be", 0.902, 0.2253, 0.5246], ["O", 0.6474, 0.6973, 0.7156], ["Be", 0.0606, 0.5967, 0.6489], ["Be", 0.6386, 0.9682, 0.5978], ["O", 0.5714, 0.7969, 0.4584], ["Be", 0.8795, 0.0274, 0.4518], ["Be", 0.8118, 0.5724, 0.5961], ["O", 0.8552, 0.7073, 0.7599], ["Be", 0.5494, 0.3214, 0.6176], ["Be", 0.5857, 0.9879, 0.8535], ["O", 0.9795, 0.214, 0.3515], ["O", 0.6155, 0.6267, 0.5165], ["Be", 0.0107, 0.984, 0.633], ["O", 0.3092, 0.0518, 0.5478], ["O", 0.1746, 0.1997, 0.7397], ["O", 0.17, 0.1124, 0.6266], ["O", 0.2374, 0.1966, 0.3448], ["O", 0.8489, 0.3385, 0.5297], ["Be", 0.56, 0.2904, 0.4686], ["O", 0.9549, 0.8349, 0.3438], ["O", 0.9117, 0.8894, 0.6811], ["Be", 0.8466, 0.4231, 0.4644], ["Be", 0.125, 0.2679, 0.4953], ["O", 0.1919, 0.6145, 0.8314], ["O", 0.5838, 0.9863, 0.3794], ["Be", 0.5902, 0.6653, 0.4527], ["Be", 0.8113, 0.332, 0.3431], ["Be", 0.5943, 0.4514, 0.2882], ["Be", 0.6233, 0.0653, 0.4997], ["O", 0.6325, 0.2385, 0.6199], ["O", 0.7459, 0.062, 0.5318], ["O", 0.8668, 0.3531, 0.4086], ["O", 0.709, 0.5159, 0.3374], ["Be", 0.9866, 0.3044, 0.4049], ["Be", 0.6834, 0.5386, 0.4038], ["O", 0.2558, 0.4017, 0.4678], ["O", 0.4812, 0.2967, 0.2963], ["O", 0.1588, 0.5366, 0.6362], ["O", 0.3184, 0.7419, 0.3332], ["O", 0.1062, 0.9261, 0.7535], ["O", 0.9673, 0.1991, 0.4633], ["Be", 0.2749, 0.366, 0.7296], ["O", 0.1649, 0.4034, 0.7646], ["Be", 0.5675, 0.6914, 0.5662], ["Be", 0.9453, 0.8806, 0.7499], ["O", 0.1592, 0.1404, 0.514], ["O", 0.8132, 0.9556, 0.39], ["Be", 0.7578, 0.67, 0.2382], ["O", 0.9363, 0.5356, 0.7876], ["Be", 0.8825, 0.1246, 0.6442], ["Be", 0.5086, 0.6139, 0.7601], ["Be", 0.395, 0.9127, 0.6372], ["Be", 0.364, 0.3248, 0.3153], ["Be", 0.3198, 0.6357, 0.6296], ["O", 0.9906, 0.0572, 0.2863], ["Be", 0.2265, 0.6704, 0.3866], ["O", 0.6758, 0.2177, 0.318], ["O", 0.3761, 0.7767, 0.6624], ["O", 0.1225, 0.4774, 0.394], ["Be", 0.0495, 0.2369, 0.7341], ["O", 0.3535, 0.1159, 0.7659], ["Be", 0.6492, 0.1464, 0.6634], ["O", 0.0829, 0.6905, 0.39], ["Be", 0.8394, 0.8248, 0.3834], ["Be", 0.4974, 0.591, 0.2551], ["Be", 0.8425, 0.233, 0.8249], ["Be", 0.9433, 0.8925, 0.2791], ["O", 0.6047, 0.6606, 0.8197], ["Be", 0.0293, 0.5103, 0.8303], ["Be", 0.7338, 0.6066, 0.7144], ["Be", 0.2442, 0.5507, 0.7849], ["O", 0.268, 0.3802, 0.6547], ["O", 0.7947, 0.6536, 0.6478], ["O", 0.4621, 0.9572, 0.4743], ["Be", 0.8421, 0.0345, 0.8109], ["Be", 0.691, 0.5319, 0.5178], ["Be", 0.3303, 0.752, 0.8195], ["Be", 0.0681, 0.3145, 0.8216], ["Be", 0.2971, 0.0882, 0.3558], ["Be", 0.6968, 0.2967, 0.5597], ["Be", 0.8065, 0.9532, 0.5533], ["O", 0.8778, 0.6344, 0.2442], ["O", 0.4178, 0.6028, 0.5908], ["Be", 0.7444, 0.7792, 0.6604], ["O", 0.7262, 0.0662, 0.6488], ["O", 0.3094, 0.849, 0.7664], ["Be", 0.3832, 0.0052, 0.7911], ["Be", 0.2181, 0.9985, 0.6112], ["H", 0.1727, 0.6646, 0.253], ["H", 0.4731, 0.9923, 0.2372], ["H", 0.1478, 0.9646, 0.2401], ["H", 0.9683, 0.0877, 0.2505], ["H", 0.1406, 0.2281, 0.8963], ["H", 0.4557, 0.774, 0.8971], ["H", 0.2266, 0.2517, 0.8378], ["H", 0.5836, 0.7071, 0.8498]]}, "structure_after_r2scan": {"lattice_angstrom": [[11.0, 0.0, 0.0], [-5.5, 9.526, 0.0], [0.0, 0.0, 22.981]], "sites_fractional": [["Mo", 0.1618, 0.5656, 0.0473], ["S", 0.8286, 0.2324, 0.9793], ["S", 0.8288, 0.2321, 0.1154], ["Mo", 0.3293, 0.8979, 0.0462], ["S", 0.995, 0.5651, 0.979], ["S", 0.9953, 0.5658, 0.1152], ["Mo", 0.1623, 0.0654, 0.0464], ["S", 0.8281, 0.7314, 0.9787], ["S", 0.8278, 0.7318, 0.1143], ["Mo", 0.328, 0.3982, 0.0467], ["S", 0.9954, 0.0661, 0.9785], ["S", 0.9953, 0.0652, 0.1146], ["Mo", 0.4949, 0.7319, 0.0466], ["S", 0.1615, 0.3998, 0.9794], ["S", 0.1619, 0.3985, 0.1151], ["Mo", 0.4957, 0.232, 0.0469], ["S", 0.1622, 0.8983, 0.9781], ["S", 0.164, 0.899, 0.1132], ["Mo", 0.6612, 0.5646, 0.0467], ["S", 0.3293, 0.232, 0.9787], ["S", 0.3283, 0.2315, 0.1148], ["Mo", 0.8284, 0.8986, 0.0466], ["S", 0.4946, 0.5647, 0.9784], ["S", 0.4938, 0.565, 0.1143], ["Mo", 0.6629, 0.0654, 0.0472], ["S", 0.3274, 0.7301, 0.9789], ["S", 0.3292, 0.7324, 0.115], ["Mo", 0.8284, 0.3986, 0.0472], ["S", 0.4969, 0.0656, 0.9789], ["S", 0.4952, 0.0646, 0.1148], ["Mo", 0.9952, 0.7319, 0.0466], ["S", 0.6621, 0.3983, 0.9788], ["S", 0.6614, 0.3987, 0.1151], ["Mo", 0.995, 0.2324, 0.047], ["S", 0.6622, 0.8987, 0.979], ["S", 0.662, 0.898, 0.1149], ["O", 0.4511, 0.1491, 0.3844], ["Be", 0.4594, 0.771, 0.3083], ["O", 0.6172, 0.5676, 0.2372], ["Be", 0.443, 0.8248, 0.465], ["Be", 0.3612, 0.4735, 0.6011], ["O", 0.9315, 0.4932, 0.3159], ["O", 0.9449, 0.203, 0.7898], ["O", 0.474, 0.848, 0.859], ["O", 0.4241, 0.3038, 0.4741], ["O", 0.7423, 0.0864, 0.851], ["Be", 0.3769, 0.7985, 0.7286], ["O", 0.9371, 0.0665, 0.5985], ["Be", 0.6253, 0.0681, 0.3137], ["O", 0.7489, 0.2971, 0.7898], ["Be", 0.4428, 0.0558, 0.5366], ["O", 0.5131, 0.5376, 0.4146], ["Be", 0.5156, 0.3997, 0.7287], ["O", 0.303, 0.9943, 0.6643], ["O", 0.7981, 0.8379, 0.2506], ["O", 0.8495, 0.9317, 0.7948], ["O", 0.184, 0.7749, 0.2465], ["O", 0.7615, 0.7217, 0.4274], ["Be", 0.0919, 0.1775, 0.576], ["Be", 0.6824, 0.8762, 0.2597], ["O", 0.6822, 0.8519, 0.5975], ["Be", 0.7843, 0.4424, 0.7716], ["Be", 0.0881, 0.84, 0.3564], ["Be", 0.009, 0.5322, 0.3753], ["O", 0.6755, 0.4564, 0.5763], ["O", 0.3899, 0.6875, 0.7636], ["Be", 0.4877, 0.598, 0.3583], ["Be", 0.096, 0.1979, 0.3322], ["Be", 0.3937, 0.4166, 0.4519], ["Be", 0.1179, 0.3914, 0.636], ["O", 0.7315, 0.0234, 0.2878], ["Be", 0.4232, 0.1436, 0.702], ["O", 0.8492, 0.6945, 0.5365], ["O", 0.5602, 0.7557, 0.353], ["O", 0.232, 0.9535, 0.335], ["Be", 0.9673, 0.5184, 0.5472], ["Be", 0.7969, 0.7746, 0.4945], ["Be", 0.6076, 0.1731, 0.7792], ["O", 0.0756, 0.3137, 0.5624], ["Be", 0.3336, 0.2424, 0.5299], ["Be", 0.1783, 0.0237, 0.5074], ["O", 0.4113, 0.5024, 0.3057], ["Be", 0.9611, 0.7938, 0.6593], ["O", 0.9987, 0.2734, 0.6749], ["O", 0.9768, 0.3853, 0.8582], ["Be", 0.9681, 0.6866, 0.7566], ["O", 0.0596, 0.7353, 0.6962], ["Be", 0.7411, 0.7758, 0.785], ["O", 0.0999, 0.8674, 0.4888], ["Be", 0.0037, 0.8053, 0.5441], ["O", 0.521, 0.7563, 0.2481], ["O", 0.678, 0.4712, 0.735], ["O", 0.998, 0.5866, 0.4875], ["Be", 0.3143, 0.2852, 0.6395], ["O", 0.9534, 0.5834, 0.6035], ["Be", 0.5453, 0.2338, 0.3307], ["O", 0.4585, 0.2954, 0.6716], ["Be", 0.4934, 0.0449, 0.4105], ["O", 0.5105, 0.085, 0.8299], ["Be", 0.2328, 0.5385, 0.4447], ["O", 0.0615, 0.917, 0.2313], ["O", 0.5514, 0.1198, 0.7165], ["Be", 0.2075, 0.1074, 0.7555], ["Be", 0.8545, 0.5703, 0.301], ["O", 0.4335, 0.4678, 0.7507], ["O", 0.8643, 0.9365, 0.4987], ["O", 0.057, 0.8874, 0.6029], ["Be", 0.8599, 0.08, 0.3315], ["O", 0.3765, 0.3538, 0.5775], ["Be", 0.0758, 0.7287, 0.4578], ["Be", 0.3056, 0.8782, 0.2988], ["O", 0.7035, 0.4636, 0.4611], ["Be", 0.6307, 0.8902, 0.3952], ["O", 0.176, 0.2892, 0.8575], ["O", 0.4998, 0.9921, 0.5866], ["Be", 0.1929, 0.8862, 0.7213], ["Be", 0.0435, 0.7688, 0.2343], ["O", 0.2998, 0.7011, 0.4494], ["O", 0.5934, 0.2119, 0.5155], ["O", 0.4666, 0.9955, 0.2776], ["Be", 0.9088, 0.2479, 0.5266], ["O", 0.6494, 0.7212, 0.7179], ["Be", 0.0627, 0.6196, 0.6509], ["Be", 0.6437, 0.9875, 0.6015], ["O", 0.576, 0.8165, 0.4589], ["Be", 0.8846, 0.0483, 0.452], ["Be", 0.8172, 0.5978, 0.5978], ["O", 0.8562, 0.7289, 0.7627], ["Be", 0.5955, 0.3537, 0.6309], ["Be", 0.5834, 0.0097, 0.8543], ["O", 0.9845, 0.234, 0.3523], ["O", 0.6156, 0.644, 0.5179], ["Be", 0.0164, 0.007, 0.6349], ["O", 0.3116, 0.0737, 0.5491], ["O", 0.1745, 0.2214, 0.745], ["O", 0.1761, 0.1361, 0.6286], ["O", 0.2434, 0.2164, 0.3447], ["O", 0.857, 0.3622, 0.5305], ["Be", 0.5661, 0.3132, 0.474], ["O", 0.9597, 0.8561, 0.3437], ["O", 0.9162, 0.9134, 0.6833], ["Be", 0.8531, 0.4455, 0.4657], ["Be", 0.1292, 0.289, 0.4956], ["O", 0.1933, 0.6376, 0.8329], ["O", 0.5866, 0.0028, 0.3794], ["Be", 0.593, 0.6837, 0.4537], ["Be", 0.817, 0.352, 0.3431], ["Be", 0.6043, 0.4715, 0.2889], ["Be", 0.6268, 0.0864, 0.5064], ["O", 0.6777, 0.2761, 0.6285], ["O", 0.752, 0.0853, 0.5366], ["O", 0.8722, 0.3766, 0.4091], ["O", 0.7186, 0.5353, 0.3387], ["Be", 0.9914, 0.325, 0.4056], ["Be", 0.69, 0.5581, 0.405], ["O", 0.2595, 0.4218, 0.4674], ["O", 0.4894, 0.3172, 0.2971], ["O", 0.1601, 0.5585, 0.6389], ["O", 0.3225, 0.7588, 0.3316], ["O", 0.1097, 0.9484, 0.7558], ["O", 0.97, 0.2199, 0.4644], ["Be", 0.276, 0.388, 0.7311], ["O", 0.1639, 0.4244, 0.7674], ["Be", 0.5682, 0.7112, 0.5669], ["Be", 0.9481, 0.9042, 0.7524], ["O", 0.1585, 0.1578, 0.5135], ["O", 0.8192, 0.9756, 0.3905], ["Be", 0.7688, 0.6911, 0.2353], ["O", 0.9376, 0.5566, 0.789], ["Be", 0.8869, 0.1401, 0.6469], ["Be", 0.5078, 0.6331, 0.7593], ["Be", 0.4008, 0.9384, 0.6391], ["Be", 0.3707, 0.3444, 0.3149], ["Be", 0.3207, 0.6603, 0.6313], ["O", 0.9969, 0.0795, 0.2858], ["Be", 0.2327, 0.6914, 0.3859], ["O", 0.6822, 0.2359, 0.3186], ["O", 0.3784, 0.8013, 0.6639], ["O", 0.1276, 0.4982, 0.3942], ["Be", 0.0487, 0.2602, 0.737], ["O", 0.3592, 0.1423, 0.7639], ["Be", 0.666, 0.1653, 0.6701], ["O", 0.0869, 0.7106, 0.3899], ["Be", 0.8439, 0.8443, 0.3838], ["Be", 0.5071, 0.6095, 0.254], ["Be", 0.8413, 0.2547, 0.8275], ["Be", 0.9503, 0.915, 0.2782], ["O", 0.6008, 0.6874, 0.8225], ["Be", 0.0305, 0.5321, 0.8326], ["Be", 0.7363, 0.6302, 0.7159], ["Be", 0.2443, 0.5725, 0.7865], ["O", 0.271, 0.4041, 0.6582], ["O", 0.7982, 0.6774, 0.6499], ["O", 0.4706, 0.9817, 0.4767], ["Be", 0.8403, 0.0561, 0.8132], ["Be", 0.6913, 0.5503, 0.521], ["Be", 0.3316, 0.7759, 0.8219], ["Be", 0.0666, 0.3338, 0.8256], ["Be", 0.3029, 0.1072, 0.3556], ["Be", 0.7111, 0.3196, 0.5636], ["Be", 0.8115, 0.9746, 0.5547], ["O", 0.8899, 0.6573, 0.2447], ["O", 0.4169, 0.6295, 0.5911], ["Be", 0.7463, 0.8041, 0.6618], ["O", 0.73, 0.074, 0.6553], ["O", 0.3111, 0.8719, 0.7679], ["Be", 0.3829, 0.029, 0.792], ["Be", 0.2227, 0.0222, 0.6121], ["H", 0.1806, 0.6861, 0.2509], ["H", 0.4798, 0.0096, 0.2362], ["H", 0.1565, 0.9911, 0.2373], ["H", 0.975, 0.111, 0.2501], ["H", 0.1372, 0.2141, 0.8858], ["H", 0.5166, 0.7885, 0.8575], ["H", 0.1954, 0.2533, 0.8205], ["H", 0.5901, 0.6149, 0.8488]]}, "definitions": "The barrier for holes is the channel's valence edge less the insulator's, and that for electrons is the insulator's conduction edge less the channel's. By our own rule, the glass's valence edge passes over one filled level for every 20 anions, which in oxides usually puts it 0.2 to 0.7 eV under the highest, and with nitrogen can put it further. Its conduction edge passes over up to as many empty levels that are spread over fewer than ten atoms.", "run_times": ["r²SCAN and HSE06 on the channel in our DFT code, 2 runs (3 to 12 atoms): 8 to 30 s each on 16 vCPUs (AMD EPYC, Intel Xeon).", "melt, quench and vibrations of the glass with PET-MAD, 6 runs (152 atoms): 3,662 to 5,825 s each on 4 vCPUs (AMD EPYC).", "r²SCAN relaxation of the glass in our DFT code, 6 runs (152 atoms): 61 to 230 s each on 16 vCPUs (AMD EPYC, Intel Xeon).", "levels of the glass in our DFT code, once with HSE06 and twice with dielectric-dependent PBE0, 6 runs (152 atoms): 126 to 235 s each on 16 vCPUs (AMD EPYC, Intel Xeon).", "melt and quench of the film with PET-MAD, 16 runs (180 atoms): 1,250 to 4,261 s each on 4 vCPUs (AMD EPYC, Intel Xeon).", "relaxation of the sheet on the film with PET-MAD and D3, 16 runs (216 atoms): 590 to 1,308 s each on 4 vCPUs (AMD EPYC, Intel Xeon).", "r²SCAN+rVV10 relaxation of the stack in our DFT code, 16 runs (216 atoms): 37 to 129 s each on 16 vCPUs (AMD EPYC, Intel Xeon)."]}